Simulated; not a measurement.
{"formula": "C11H11ClFeSi", "space_group": "Cc", "property": "orbital make-up of the electronic states", "method": {"name": "r²SCAN+rVV10, with Löwdin's projections of the states", "program": "our DFT code", "known_error": "In our tests on 61 crystals, our DFT code and VASP agreed within 0.05 eV on a centre and 1 point on a share nine times in ten, but another choice of orbitals often changes a share by 10 to 60% of itself, and typically moves a centre by 0.1 eV, or by 0.3 for an early metal's d and 0.7 for a metal's p."}, "notes": ["Our DFT code projects the states on free atoms' orbitals, made orthogonal by Löwdin's method, and our own script averages over energy, so counts and shares are approximate.", "A shell's centre is the mean energy of the middle 80% of its filled states, over all its element's atoms, and its marks are the means around their 10% and 90% points. Its count includes its share of the bonds, so a formally empty shell has one too.", "Energies are from the valence-band top, and states are counted down to −12 eV, or −17 for Si 3p, C 2p and Cl 3p. A shell may have gaps between its marks, so its centre is a mean and needn't be a level. Weight in a distant band can pull a mark far out, and the centre too.", "The shares of the highest filled and the lowest empty state are means over any states that are degenerate with them. Those within 0.3 eV can differ, since a flatter band nearby can outweigh that state.", "The rest of the states lies in shells that aren't named, such as most elements' outer s, or in no orbital, as between the atoms. Most metals' empty p shells aren't projected on, so their neighbours' counts and shares take in part of that weight.", "The remaining notes are on the crystal's structure and ground state.", "In a crystal of molecules, the gap in r²SCAN+rVV10 was typically 35 to 45% narrower than by G₀W₀ in our tests."], "structure": {"cell": {"a": 13.299, "b": 10.028, "c": 7.707, "beta": 95.12}, "sites": [["Fe", "4a", 0.001, 0.2278, -0.0017], ["Si", "4a", 0.1769, 0.2133, 0.8642], ["C", "4a", 0.0112, 0.0399, 0.911], ["C", "4a", 0.0154, 0.2783, 0.2582], ["C", "4a", 0.0523, 0.1348, 0.7948], ["C", "4a", 0.0645, 0.4089, 0.0338], ["C", "4a", 0.1062, 0.2234, 0.203], ["C", "4a", 0.1387, 0.3029, 0.0612], ["C", "4a", 0.2298, 0.318, 0.6985], ["C", "4a", 0.3814, 0.3173, 0.3184], ["C", "4a", 0.4075, 0.4304, 0.4254], ["C", "4a", 0.4691, 0.2773, 0.2379], ["C", "4a", 0.4895, 0.1073, 0.6539], ["H", "4a", 0.054, 0.0358, 0.485], ["H", "4a", 0.0633, 0.484, 0.933], ["H", "4a", 0.1421, 0.1323, 0.2512], ["H", "4a", 0.2371, 0.2603, 0.58], ["H", "4a", 0.181, 0.4038, 0.6658], ["H", "4a", 0.3045, 0.3553, 0.7451], ["H", "4a", 0.3083, 0.2701, 0.2998], ["H", "4a", 0.3582, 0.4837, 0.5053], ["H", "4a", 0.4245, 0.0444, 0.6649], ["H", "4a", 0.4738, 0.1908, 0.1552], ["H", "4a", 0.4729, 0.2608, 0.8598], ["Cl", "4a", 0.2779, 0.0621, 0.944]], "relaxed_in": "r²SCAN+rVV10", "starting_structure": "a measured one from the Crystallography Open Database"}, "values": {"filled_shells": {"Fe 3d": {"electrons_per_atom": 6.7, "centre_eV": -0.67, "lower_mark_eV": -3.7, "upper_mark_eV": 0.0}, "Si 3p": {"electrons_per_atom": 1.9, "centre_eV": null, "lower_mark_eV": null, "upper_mark_eV": -3.2}, "C 2p": {"electrons_per_atom": 3.2, "centre_eV": null, "lower_mark_eV": null, "upper_mark_eV": -2.0}, "H 1s": {"electrons_per_atom": 0.6, "centre_eV": -6.48, "lower_mark_eV": -9.4, "upper_mark_eV": -4.4}, "Cl 3p": {"electrons_per_atom": 5.4, "centre_eV": -3.89, "lower_mark_eV": -6.5, "upper_mark_eV": -2.8}}, "shares_within_0.3_eV_of_the_valence_band_top_percent": {"Fe 3d": 79, "C 2p": 18, "H 1s": 1, "the rest": 3}, "shares_within_0.3_eV_of_the_conduction_band_bottom_percent": {"Fe 3d": 53, "C 2p": 40, "H 1s": 2, "Si 3p": 1, "the rest": 4}, "shares_of_the_highest_filled_state_percent": {"Fe 3d": 80, "C 2p": 19, "the rest": 1}, "shares_of_the_lowest_empty_state_percent": {"Fe 3d": 54, "C 2p": 38, "H 1s": 2, "Si 3p": 1, "the rest": 6}}, "ground_state": {"method": "r²SCAN+rVV10", "program": "our DFT code", "energy_above_hull_meV_per_atom": 192, "magnetic_order": "none"}, "notes_on_the_results": {"notes": ["Part of Si 3p lies far down, among the s bands, which pull its lower mark down to −14.8 eV, and can pull its centre too, which comes out at −6.54 eV, so neither is given as a value.", "Part of C 2p lies far down, among the s bands, which pull its lower mark down to −10.6 eV, and can pull its centre too, which comes out at −5.33 eV, so neither is given as a value."]}, "run_times": {"this_property": ["Our DFT code, r²SCAN+rVV10 single point with density of states (50 atoms, 4×4×4 k-mesh, 392-point k-mesh for the density of states): 4.8 min on 16 vCPUs (Intel Xeon)."]}}